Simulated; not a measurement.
{"formula": "Au4Al", "space_group": "P2_13", "property": "optical response and colour of a metal", "method": {"name": "r²SCAN", "program": "dft", "known_error": "In our tests on 21 metals, its reflectance near 633 nm missed the measured one by 4 percentage points in the median, but by 19 to 28 in copper, TiN and AuAl₂, and in an earlier test by 38 in VN."}, "notes": ["The spectrum is that of independent particles, without local fields or spin–orbit coupling. The free electrons' damping isn't calculated, but taken as 0.1 eV. The transitions between bands are smeared by 0.1 eV, and their lifetimes, which would smooth peaks and dips, are left out.", "A reflectance is a flat surface's at normal incidence, and the colour is that of its mirror reflection in daylight. They and ε are means over polarisations. The film is free-standing and has that mean ε, and the sunlight is AM1.5G. The sphere is far smaller than the wavelength, and a value for a range is a mean over photon energy.", "r²SCAN puts the filled d bands of Au too high, so any transitions from them begin too low, in a true metal by some tenths of an eV.", "The lowest plasmon is taken as the first energy at which ε₁ rises through zero with an ε₂ under 2, or under 5 if that zero is sharp.", "The remaining notes are on the crystal's structure and ground state.", "The measured crystal that matches it was made under high pressure, and may be only metastable at normal pressure."], "values": {"unscreened_plasma_energy_of_free_electrons_eV": 3.65, "lowest_plasmon_eV": null, "interband_onset_eV": null, "reflectance_percent": {"450 nm": 66, "550 nm": 68, "633 nm": 70, "650 nm": 70}, "permittivity_at_633_nm": {"ε1": -14, "ε2": 23}, "interband_ε2": {"0.5 eV": 126, "0.75 eV": 71, "1 eV": 62, "1.25 eV": 46, "1.5 eV": 38, "2 eV": 22, "3 eV": 9.0, "5 eV": 4.3}, "plasmonic_quality_−ε1/ε2_at_633_nm": 0.62, "colour_CIELAB": {"L*": 86, "a*": 0, "b*": 2, "C*": 2}, "sunlight_absorbed_by_an_opaque_piece_percent": 30, "daylight_through_a_10_nm_film_percent": 21, "absorption_of_a_small_sphere_in_water_um2_per_um3": {"400 to 700 nm": 16, "700 to 1350 nm": 3.1}, "mean_interband_ε2_from_800_to_2500_nm": 62}, "structure": {"cell": {"a": 6.977}, "sites": [["Au", "4a", 0.0666, 0.0666, 0.0666], ["Au", "12b", 0.0346, 0.8628, 0.6984], ["Al", "4a", 0.6862, 0.6862, 0.6862]], "relaxed_in": "r²SCAN", "starting_structure": "a measured one from the Crystallography Open Database"}, "ground_state": {"method": "r²SCAN", "program": "dft", "energy_above_hull_meV_per_atom": 0, "magnetic_order": "none"}, "notes_on_the_results": {"notes": ["The mean ε₁ first rises through zero at 5.43 eV, but with an ε₂ of 4.1 that is too damped to count as a plasmon. With such a loss a zero counts only if its width is under a fifth of its energy, and this one's is 4.44 eV. The mean ε has no plasmon up to 21 eV.", "The mean ε₂ of the transitions between bands is already over 1 at 0.3 eV, the lowest energy that is looked at, so no onset is given.", "Between 0.5 and 5 eV, a small sphere of it in water absorbs with its most prominent peak at 4.72 eV, where its cross-section for each volume is 90 μm² per μm³ and ε is −1.4 + 4.6i. The sphere's plasmon needs ε₁ near −3.5 and a small ε₂."]}, "run_times": {"this_property": ["r²SCAN single point with independent-particle optics (20 atoms, 250 k-points, 101 empty bands): 66 min on 4 vCPUs (Intel Xeon)."]}}